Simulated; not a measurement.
{"subject": "Segregation of C to the coincidence interface of Cu(111) with two sheets of 2H-MoS2", "series": ["Guests at the coincidence interface of Cu(111) with two sheets of 2H-MoS2, in which the guest changes", "C at the interfaces of Cu (fcc), in which the other material or the faces that meet changes"], "method": "Plane-wave PAW r²SCAN+rVV10, at a cutoff of 450 eV, with no spin–orbit coupling, zero-point energy or entropy. The periodic cell has 186 sites and one guest for every 1.04 nm² of the interface, 11.0 Å from its images. Its size is fixed, and its second interface, whose atoms are held, is 12.5 Å away across the Cu. The learned potential PET-MAD proposed forms at the interface from 76 starts. r²SCAN+rVV10 relaxed 7 of those forms, mostly the likeliest to be lowest. The perfect crystal, in a cell of 108 sites, was searched likewise. The starts had the guest both on sites and in holes, and an atom that it replaces goes to the perfect crystal. A guest beside a vacancy wasn't tried, and a large one may lie lower there. Nor was it tried on the sites of the MoS2 or inside that, where it may lie lower. Relaxations ran to 0.015 eV/Å, looser than the program's default, on 4 k-points with a Gaussian smearing of 0.25 eV. Each energy is a single point on 24 k-points, at a smearing of 0.15 eV, with a search for lower electronic states, extrapolated to no smearing. In those the program solves a few k-points and interpolates to the rest, which isn't its default, and the search's trials take a coarser mesh. The other cells' meshes are about as dense. The other methods are such single points on r²SCAN+rVV10's lowest structures, scaled to their own volume of Cu: rev-vdW-DF2 (390 eV, lengths × 1.0138) and RPBE+D4 (390 eV, lengths × 0.998). Neighbours are an element's atoms up to 1.25 times as far as its nearest. A segregation energy is a form's energy less that of the guest's lowest form in the perfect crystal, so a negative one means that the interface binds it. Whether the guest would dissolve or precipitate isn't tested.", "known_errors": "In our tests on 6 cases at interfaces, twice the area moved the lowest segregation energy by 0.04 eV on average (8% of the mean size, and at most 0.11 eV), and the change in the work of separation by 0.07 eV on average (8% of the mean size, and at most 0.18 eV). Harder searches on other potentials found a form over 0.05 eV lower, in the bulk or at the interface, in none of 20 random cases, and on the faces in 4 of 20. None of those tests had a compound wire or SiO2. ", "lab_check": "Too few measurements could be compared to pass or fail our segregation energies at interfaces. Against the only one, a loosely measured enthalpy at Al's interface with Al₂O₃, r²SCAN bound the guest too weakly, by 57% of the measured size.", "clean_interface": {"method": "r²SCAN+rVV10", "surface_cells_of_wire_and_partner": [19, 12], "angle_between_their_shortest_lattice_vectors_deg": 6.6, "wire_strain_percent": 0, "partner_principal_strains_percent": [-0.2, -0.2], "wire_thickness_A": 12.5, "partner_thickness_A": 11.7, "wire_atoms_in_a_full_layer": 19, "wire_atoms_added_at_the_interface": 0, "wires_outer_layers": [{"atoms": 19, "spacing_from_the_partners_first_layer_A": 2.32}], "pairs_across_the_interface": {"Cu-Mo": {"shortest_A": 3.98}, "Cu-S": {"shortest_A": 2.3, "within_2.84_A": {"pairs_per_nm2": 17.3, "mean_A": 2.55}}}, "work_of_separation_J_m2": 1.04, "work_of_parting_one_layer_within_the_wire_J_m2": 3.53, "found_by": "learned potentials' searches over translations and the number of the wire's atoms, with the lowest forms relaxed in r²SCAN+rVV10. The orientation and termination were chosen, and the interface was kept sharp."}, "in_the_perfect_crystal": [{"form": "interstitial", "r²SCAN+rVV10": {"nearest_site_of_the_clean_cell_A": 1.78, "guest_to_neighbours_A": {"Cu": [1.9, 1.9, 1.9, 1.9, 1.9, 1.9]}, "guest_Voronoi_volume_A3": 6.9, "largest_move_of_the_host_A": 0.12, "guest_Bader_charge_e": -1.0}}, {"form": "in place of Cu", "r²SCAN+rVV10": {"site_without_the_guest": {"neighbours": "12 Cu at a mean 2.52 Å", "Voronoi_volume_A3": 11.3}, "guest_off_that_site_A": 1.48, "guest_to_neighbours_A": {"Cu": [1.89, 1.89, 1.89, 1.89, 2.08]}, "guest_Voronoi_volume_A3": 9.7, "largest_move_of_the_host_A": 0.09, "guest_Bader_charge_e": -0.88, "above_the_lowest_eV": 1.05}}], "at_the_interface": [{"form": "interstitial, 1.9 Å from the plane", "such_places_per_nm2": 0.96, "r²SCAN+rVV10": {"nearest_site_of_the_clean_cell_A": 1.73, "guest_to_neighbours_A": {"Cu": [1.9, 1.9, 1.9, 1.93, 1.94, 1.94]}, "guest_Voronoi_volume_A3": 7.1, "largest_move_of_the_host_A": 0.18, "guest_Bader_charge_e": -1.05, "segregation_energy_eV": -0.23}}, {"form": "interstitial, 2.0 Å from the plane", "such_places_per_nm2": 2.88, "r²SCAN+rVV10": {"nearest_site_of_the_clean_cell_A": 1.66, "guest_to_neighbours_A": {"Cu": [1.89, 1.9, 1.9, 1.93, 1.94, 1.94]}, "guest_Voronoi_volume_A3": 7.1, "largest_move_of_the_host_A": 0.26, "guest_Bader_charge_e": -1.04, "segregation_energy_eV": -0.13}}, {"form": "interstitial, 2.0 Å from the plane", "such_places_per_nm2": 2.88, "r²SCAN+rVV10": {"nearest_site_of_the_clean_cell_A": 1.63, "guest_to_neighbours_A": {"Cu": [1.9, 1.9, 1.91, 1.93, 1.94, 1.94]}, "guest_Voronoi_volume_A3": 7.1, "largest_move_of_the_host_A": 0.27, "guest_Bader_charge_e": -1.04, "segregation_energy_eV": -0.13}}, {"form": "interstitial, 4.2 Å from the plane", "such_places_per_nm2": 2.88, "r²SCAN+rVV10": {"nearest_site_of_the_clean_cell_A": 1.77, "guest_to_neighbours_A": {"Cu": [1.9, 1.9, 1.9, 1.91, 1.92, 1.92]}, "guest_Voronoi_volume_A3": 6.9, "largest_move_of_the_host_A": 0.15, "guest_Bader_charge_e": -1.01, "segregation_energy_eV": -0.05}}, {"form": "interstitial, 4.2 Å from the plane", "such_places_per_nm2": 2.88, "r²SCAN+rVV10": {"nearest_site_of_the_clean_cell_A": 1.72, "guest_to_neighbours_A": {"Cu": [1.89, 1.9, 1.9, 1.91, 1.91, 1.91]}, "guest_Voronoi_volume_A3": 6.9, "largest_move_of_the_host_A": 0.2, "guest_Bader_charge_e": -1.01, "segregation_energy_eV": 0.02}}, {"form": "interstitial, 4.2 Å from the plane", "such_places_per_nm2": 2.88, "r²SCAN+rVV10": {"nearest_site_of_the_clean_cell_A": 1.76, "guest_to_neighbours_A": {"Cu": [1.89, 1.9, 1.9, 1.91, 1.91, 1.91]}, "guest_Voronoi_volume_A3": 6.9, "largest_move_of_the_host_A": 0.16, "guest_Bader_charge_e": -1.01, "segregation_energy_eV": 0.08}}], "lowest_form": {"segregation_energy_eV": {"r²SCAN+rVV10": -0.23, "rev-vdW-DF2": -0.22, "RPBE+D4": -0.22}, "agreement": "The methods agree on the sign. In r²SCAN+rVV10, rev-vdW-DF2 and RPBE+D4 the interface binds the guest. They span 0.01 eV, or 4% of the largest."}, "cohesion": {"method": "The cell is parted between its two materials by 13 Å of vacuum, with a dipole correction, and relaxed. The change in the work of separation is the guest's energy on the faces less that in its lowest form at the interface (Rice and Wang's measure), so a positive one strengthens it and a negative one embrittles it. This is ideal brittle parting, with no plasticity, and it matters only as far as the guest gathers there. r²SCAN+rVV10 relaxed 8 of the potential's forms on the faces. The two materials stay joined at the cell's second interface.", "lab_check": "This sort missed its lab check, of the sign of a guest's effect on adhesion. With the guest in the lowest form that counted on either face, r²SCAN (in some cases r²SCAN+rVV10) had the right sign in 12 of 13 cases where it lowers a measured adhesion, and in 6 of 11 where it raises one (3 of 11 before we found values on oxides' faces unsound, and stopped counting them). With the guest kept on the wire's face those were 9 of 13 and 9 of 11. Most of the measurements are loose, and a bare face can be far more reactive than a real one.", "with_the_guest_on_the_face_of_the_wire": {"form": "added, 0.7 Å beneath the outermost plane of the face of Cu", "r²SCAN+rVV10": {"guest_to_neighbours_A": {"Cu": [1.87, 1.87, 1.87, 1.98, 1.98, 1.98]}, "guest_Voronoi_volume_A3": 7.2, "largest_move_of_the_host_A": 0.26, "guest_Bader_charge_e": -1.01, "change_in_work_function_eV": 0.01, "segregation_energy_eV": -0.33}, "change_in_work_of_separation_eV_per_guest": {"r²SCAN+rVV10": -0.1, "rev-vdW-DF2": -0.04, "RPBE+D4": -0.11}, "at_this_coverage": {"r²SCAN+rVV10": {"J_m2": -0.02, "percent_of_the_clean_work": -1.5}}, "agreement": "In r²SCAN+rVV10 and RPBE+D4 it lowers the work of separation of the interface. In rev-vdW-DF2 the value is within 0.05 eV of zero. They span 0.07 eV, or 64% of the largest."}, "with_the_guest_on_the_face_of_the_other_material": {"form": "added, in the outermost plane of the face of MoS2", "r²SCAN+rVV10": {"guest_to_neighbours_A": {"S": [1.79, 1.79, 1.79], "Mo": [2.05]}, "largest_move_of_the_host_A": 0.51, "guest_Bader_charge_e": -0.58, "change_in_work_function_eV": -0.09, "segregation_energy_eV": 2.79}, "change_in_work_of_separation_eV_per_guest": {"r²SCAN+rVV10": 3.02, "rev-vdW-DF2": 3.13, "RPBE+D4": 2.81}, "at_this_coverage": {"r²SCAN+rVV10": {"J_m2": 0.46, "percent_of_the_clean_work": 44.6}}, "agreement": "The methods agree on the sign. In r²SCAN+rVV10, rev-vdW-DF2 and RPBE+D4 it raises the work of this parting, which isn't the easiest. They span 0.32 eV, or 10% of the largest."}}, "structure": {"about": "The lowest form at the interface, relaxed in r²SCAN+rVV10, in Å, from the guest outwards. The interface is normal to z.", "cell": [[-10.069, 4.36, 0.0], [1.259, -10.901, 0.0], [0.0, 0.0, 24.256]], "atoms": "C 0.00 0.00 0.00; Cu 1.38 0.85 0.98; Cu -1.43 0.77 0.99; Cu 0.05 -1.63 0.98; Cu -0.01 1.50 -1.22; Cu 1.31 -0.74 -1.22; Cu -1.30 -0.77 -1.22; Cu -0.06 2.98 0.86; Cu 2.61 -1.44 0.86; Cu -2.55 -1.54 0.87; Cu -2.55 1.45 -1.21; Cu 2.53 1.48 -1.21; Cu 0.02 -2.94 -1.21; Cu 0.00 0.00 -3.30; S 0.20 -1.79 3.23; S -1.65 0.74 3.23; S 1.47 1.08 3.23; Cu 3.85 0.79 0.81; Cu -2.61 2.93 0.82; Cu 2.55 2.99 0.82; Cu -3.87 0.70 0.83; Cu -1.24 -3.73 0.82; Cu 1.32 -3.71 0.83; Cu 1.25 3.63 -1.24; Cu -3.77 -0.74 -1.23; Cu 2.52 -2.90 -1.24; Cu -1.29 3.62 -1.26; Cu 3.78 -0.70 -1.26; Cu -2.50 -2.93 -1.26; Cu -2.51 0.00 -3.29; Cu 1.26 -2.17 -3.29; Cu 1.26 2.18 -3.30; Cu -1.24 -2.18 -3.30; Cu -1.27 2.17 -3.30; Cu 2.51 0.01 -3.30; S -2.90 -2.13 3.16; S 3.31 -1.44 3.15; S -0.39 3.60 3.15; Mo 0.01 0.01 4.81; Cu -1.28 5.07 0.72; Cu 3.78 -3.64 0.75; Cu 1.25 -5.09 -1.27; Cu -3.78 3.63 -1.32; Cu -3.76 -2.17 -3.29; Cu 3.76 -2.17 -3.29; Cu 0.00 4.34 -3.30; Cu 0.01 -4.35 -3.31; Cu -3.77 2.17 -3.31; Cu 3.77 2.18 -3.31; Cu 0.01 -1.44 -5.39; Cu -1.25 0.72 -5.39; Cu 1.25 0.73 -5.39; Mo -1.26 -2.89 4.75; Mo 1.89 -2.54 4.75; Mo -3.14 -0.34 4.76; Mo 3.15 0.37 4.75; Mo -1.88 2.56 4.75; Mo 1.28 2.92 4.75; S -1.05 -4.68 3.12; S 2.08 -4.33 3.11; S -4.79 0.39 3.11; S -3.53 3.27 3.12; S 4.60 1.45 3.12; S 2.73 3.98 3.11; Cu -5.04 2.93 0.72; Cu 5.03 -2.90 -1.27; Cu 2.52 -4.36 -3.29; Cu -2.51 4.36 -3.34; Cu -2.49 -1.45 -5.36; Cu 2.51 -1.43 -5.37; Cu 0.00 2.89 -5.37; Cu -3.78 5.08 0.67; Cu 2.52 -5.81 0.74; Cu 3.78 -5.09 -1.27; Cu -2.52 5.81 -1.31; Cu 1.27 -3.62 -5.35; Cu -3.76 0.72 -5.35; Cu 2.51 2.91 -5.35; Cu -1.24 -3.62 -5.37; Cu -2.52 2.89 -5.37; S 0.22 -1.83 6.34; Cu 3.76 0.74 -5.37; S -1.69 0.75 6.34; S 1.50 1.12 6.34; Mo -4.39 -3.25 4.70; Mo 0.64 -5.44 4.70; Mo -5.03 2.20 4.70; S -2.95 -2.17 6.30; S 3.38 -1.45 6.29; S -0.41 3.66 6.29; Cu 5.04 -4.36 -3.29; Cu -5.04 4.36 -3.34; Cu 3.77 -3.62 -5.32; Cu -1.25 5.08 -5.35; Cu -1.25 -0.73 -7.48; Cu 1.27 -0.71 -7.48; Cu -0.01 1.46 -7.48; Cu 5.03 -5.82 0.75; Cu -5.03 5.81 -1.32; Mo 3.78 -5.07 4.70; Mo -3.77 5.10 4.70; Cu -5.04 2.91 -5.35; S 2.11 -4.38 6.27; S -3.58 3.29 6.27; Cu 0.03 -2.89 -7.44; Cu -2.52 1.43 -7.44; Cu 2.50 1.48 -7.44; Cu 3.78 -6.54 -3.29; Cu -3.77 6.55 -3.34; Cu 2.52 -5.82 -5.32; Cu -3.77 5.09 -5.38; Cu -3.76 -0.74 -7.39; Cu 2.54 -2.88 -7.39; Cu 1.24 3.65 -7.39; Cu -2.49 -2.90 -7.41; Cu 3.77 -0.70 -7.41; Cu -1.26 3.63 -7.41; Cu -5.01 7.25 0.72; Cu 5.04 -7.27 -1.27; Cu 1.27 -5.07 -7.37; Cu -3.78 3.63 -7.39; S 5.22 -3.97 6.27; S -2.30 6.17 6.27; S 0.01 0.01 9.30; Cu 5.05 -5.81 -5.32; Cu 5.04 -2.91 -7.37; Cu 0.01 0.01 -9.55; Cu 3.78 -5.08 -7.32; Cu -2.50 5.82 -7.39; Cu -1.23 -2.23 -9.51; Cu -2.56 -0.05 -9.51; Cu 1.34 -2.18 -9.51; Cu -1.32 2.20 -9.51; Cu 2.57 0.06 -9.51; Cu 1.24 2.26 -9.51; S -1.27 -2.92 9.35; S -3.16 -0.36 9.35; S 1.91 -2.55 9.35; S -1.89 2.58 9.35; S 3.18 0.36 9.35; S 1.27 2.94 9.35; S 4.01 -6.87 6.27; S -5.43 5.84 6.27; Cu -5.03 7.28 -5.35; Cu 0.04 -4.37 -9.42; Cu -3.79 -2.22 -9.41; Cu -3.81 2.17 -9.42; Cu 3.83 -2.17 -9.41; Cu 3.78 2.23 -9.42; Cu -0.02 4.41 -9.41; Cu 2.56 -4.35 -9.36; Cu -2.54 4.37 -9.40; Cu -5.04 5.84 -7.39; S 0.63 -5.43 9.38; S -5.02 2.19 9.38; S 4.40 3.27 9.38; Mo 0.21 -1.80 10.87; Mo -1.67 0.74 10.87; Mo 1.47 1.09 10.87; S -3.77 5.10 9.38; S 3.78 -5.08 9.39; Cu 5.02 -4.39 -9.36; Cu 5.03 -7.25 -7.37; Mo -2.94 -2.17 10.91; Mo 3.36 -1.45 10.91; Mo -0.41 3.64 10.91; Cu -5.01 4.39 -9.40; S 0.01 0.01 -11.83; Mo -1.05 -4.71 10.93; Mo -3.55 3.28 10.93; Mo 2.10 -4.35 10.94; Mo -4.82 0.37 10.94; Cu 3.76 -6.50 -9.36; Cu -3.76 6.52 -9.40; S -1.25 -2.85 -11.78; S -3.10 -0.33 -11.78; S 1.85 -2.51 -11.78; S -1.85 2.53 -11.78; S 3.11 0.35 -11.78; S 1.26 2.87 -11.78; S 0.63 -5.44 -11.72; S -4.40 -3.26 -11.72; S -5.03 2.19 -11.72; S -3.77 5.10 -11.71; S 3.78 -5.08 -11.72; Mo -5.45 5.81 10.93; Mo 3.99 -6.90 10.94"}, "run_times": ["r²SCAN+rVV10 stresses of the perfect crystal, for its lattice, in the DFT code (1 atoms): 5 s on 16 vCPUs (AMD EPYC).", "relaxations with the learned potential PET-MAD, which propose the guest's sites, 4 runs (108 to 186 atoms): 131 to 645 s each on 16 vCPUs (AMD EPYC, Intel Xeon).", "r²SCAN+rVV10 relaxation, 3 runs (108 to 109 atoms): 95 to 302 s each on 8 vCPUs (AMD EPYC, Intel Xeon).", "r²SCAN+rVV10 single point, with a search for lower electronic states, in the DFT code, 4 runs (108 to 186 atoms): 372 to 1,392 s each on 16 vCPUs (AMD EPYC, AMD EPYC 9755, Intel Xeon).", "rev-vdW-DF2 stresses of the perfect crystal, for its lattice, in the DFT code (1 atoms): 6 s on 16 vCPUs (AMD EPYC).", "rev-vdW-DF2 single point, with a search for lower electronic states, in the DFT code, 2 runs (108 to 109 atoms): 392 to 812 s each on 8 vCPUs (AMD EPYC, Intel Xeon).", "RPBE+D4 stresses of the perfect crystal, for its lattice, in the DFT code (1 atoms): 6 s on 16 vCPUs (AMD EPYC).", "RPBE+D4 single point, with a search for lower electronic states, in the DFT code, 2 runs (108 to 109 atoms): 452 to 629 s each on 8 vCPUs (AMD EPYC).", "r²SCAN+rVV10 relaxation, 10 runs (186 to 187 atoms): 282 to 753 s each on 16 vCPUs (AMD EPYC, AMD EPYC 9755, Intel Xeon).", "r²SCAN+rVV10 single point, with a search for lower electronic states, in the DFT code, 8 runs (187 atoms): 48 to 75 s each on one H100.", "rev-vdW-DF2 single point, with a search for lower electronic states, in the DFT code, 5 runs (186 to 187 atoms): 34 to 52 s each on one H100.", "RPBE+D4 single point, with a search for lower electronic states, in the DFT code, 5 runs (186 to 187 atoms): 29 to 48 s each on one H100.", "r²SCAN+rVV10 relaxation, 16 runs (185 to 187 atoms): 18 to 37 s each on one H100.", "r²SCAN+rVV10 single point, with a search for lower electronic states, in the DFT code (186 atoms): 1,332 s on 32 vCPUs (Intel Xeon)."]}